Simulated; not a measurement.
{"formula": "C12H16N6O10", "space_group": "P-1", "property": "relaxed structure and formation energy", "method": {"name": "r²SCAN+rVV10", "program": "dft", "known_error": "On molecular and organic crystals with hydrogen in our tests, none with a Hubbard U, it put 14 formation energies 0.1 eV per atom below their measured enthalpies, and made volumes 5% too small, on average. Its competing phases and elements may have used any of our builds. Put on one zero, their energies agreed within 0.13 meV per atom in nine of ten, but about one magnetic run in fifty ended in another state."}, "notes": ["The hull is built from a list of measured and predicted phases of these elements, in the same method. Most of those were relaxed by a learned potential and then loosely by DFT, which in a few left the potential's cell as it was.", "The formation energy leaves out zero-point energy, which matters with so much hydrogen, and in our tests those of compounds rich in N–H bonds lay 0.06 to 0.19 eV per atom below their measured enthalpies.", "The cohesive energy is relative to free atoms, and not to free molecules.", "An organic compound can lie far above the hull and still keep, since its bonds change only over high barriers.", "The groups are judged by their atoms' distances, and leave out bonds to metals.", "A label such as C1 counts that element's sites, in the structure's order.", "The formation energy is relative to graphite, H₂ molecules, O₂ molecules and N₂ molecules.", "Our list of phases has no other structure of this formula, so none was compared.", "In a crystal of molecules, the gap in r²SCAN+rVV10 was typically 35 to 45% narrower than by G₀W₀ in our tests."], "values": {"formation_energy_eV_per_atom": -0.508, "energy_above_hull_meV_per_atom": 217, "cohesive_energy_eV_per_atom": 4.76, "band_gap_eV": 2.81, "gap_is_direct": false, "least_direct_gap_eV": 2.88, "density_g_per_cm3": 1.83, "volume_Å3_per_atom": 8.35, "magnetic_order": "none", "covalent_groups_of_non_metals_per_formula_unit": {"C6H3N2O4": 2, "N2H6": 1, "H2O": 2}, "dimensions_of_bonding": 0, "is_polar": false, "nearest_neighbours_Å": {"H–O": 0.98, "H–N": 1.04, "C–H": 1.08, "C–O": 1.22, "N–N": 1.31, "C–N": 1.33}, "neighbours": {"C1 and C5": "1 N at 1.33 Å and 2 C at 1.39 to 1.52 Å", "C2 and C4": "1 H at 1.08 Å and 2 C at 1.38 to 1.39 Å (C–C–C 117°)", "C3 and C6": "2 O at 1.22 to 1.31 Å (125 to 127° apart) and 1 C at 1.50 to 1.52 Å", "H1 and H7": "1 C at 1.08 Å", "H2": "1 N at 1.06 Å, facing 1 N at 1.78 Å (N–H···N 160°)", "H3": "1 N at 1.04 Å, facing 1 O at 1.83 Å (N–H···O 148°)", "H4": "1 N at 1.06 Å, facing 1 O at 1.66 Å (N–H···O 176°)", "H5": "1 O at 0.98 Å, facing 1 N at 1.91 Å (O–H···N 172°)", "H6": "1 O at 0.98 Å, facing 1 O at 1.89 Å (O–H···O 167°)", "H8": "1 O at 1.05 Å, facing 1 O at 1.48 Å (O–H···O 167°)", "O1, O2 and O4": "1 C at 1.22 to 1.26 Å", "O3": "2 H at 0.98 Å (105° apart)", "O5": "1 H at 1.05 Å and 1 C at 1.31 Å", "N1 and N3": "1 N at 1.31 Å and 1 C at 1.33 Å (N–N–C 121°)", "N2": "3 H (1 at 1.04 and 2 at 1.06 Å) and 1 N at 1.44 Å"}, "lowest_mixture_of_other_formulas": [{"formula": "NH4HCO3", "space_group": "Pccn", "share_of_atoms": 0.682, "formation_energy_eV_per_atom": -0.965, "structure_is_from": "the Materials Project"}, {"formula": "C", "share_of_atoms": 0.182}, {"formula": "C3H3O3N3", "space_group": "C2/c", "share_of_atoms": 0.091, "formation_energy_eV_per_atom": -0.711, "structure_is_from": "the Materials Project"}, {"formula": "N2", "space_group": "P4_2/mnm", "share_of_atoms": 0.045, "formation_energy_eV_per_atom": -0.047, "structure_is_from": "the Materials Project"}], "energy_above_that_mixture_meV_per_atom": 217}, "measured": ["Measured at an unlisted temperature: a = 5.173 Å, b = 6.626 Å, c = 12.271 Å, α = 102.08°, β = 93.92° and γ = 107.44° (Acta Crystallographica E, 2008; COD 2217399). The relaxed volume is 5.5% smaller. In the measured cell, the relaxed fractional coordinates put every atom but H within 0.09 Å of its measured place, and every H within 0.25 Å. A measured place of H is often rough, above all where it was found with X-rays, which hardly see H and put it too near the atom that it is bonded to.", "Measured: volume 8.83 Å³/atom (293 K, diffraction)."], "structure": {"cell": {"a": 5.161, "b": 6.447, "c": 12.209, "alpha": 102.06, "beta": 95.2, "gamma": 110.09}, "sites": [["C", "2i", 0.0159, 0.3861, 0.2134], ["C", "2i", 0.1093, 0.3197, 0.1132], ["C", "2i", 0.1425, 0.4532, 0.7702], ["C", "2i", 0.25, 0.1714, 0.1114], ["C", "2i", 0.2785, 0.0938, 0.2082], ["C", "2i", 0.4194, 0.9295, 0.2212], ["H", "2i", 0.0755, 0.3834, 0.04], ["H", "2i", 0.2097, 0.0869, 0.4326], ["H", "2i", 0.2414, 0.1671, 0.5785], ["H", "2i", 0.2072, 0.8929, 0.5113], ["H", "2i", 0.2053, 0.5508, 0.4418], ["H", "2i", 0.266, 0.601, 0.5734], ["H", "2i", 0.3356, 0.1167, 0.0378], ["H", "2i", 0.3593, 0.2355, 0.8516], ["O", "2i", 0.1825, 0.374, 0.8539], ["O", "2i", 0.2216, 0.4162, 0.6771], ["O", "2i", 0.3049, 0.6727, 0.5105], ["O", "2i", 0.425, 0.8646, 0.3077], ["O", "2i", 0.4692, 0.1308, 0.8665], ["N", "2i", 0.0599, 0.3114, 0.3047], ["N", "2i", 0.1498, 0.0339, 0.5057], ["N", "2i", 0.1843, 0.1646, 0.3014]], "relaxed_in": "r²SCAN+rVV10", "before_relaxation": {"source": "a measured one from the Crystallography Open Database", "space_group": "P-1", "cell": {"a": 5.173, "b": 6.626, "c": 12.271, "alpha": 102.08, "beta": 93.92, "gamma": 107.44}, "sites": [["C", "2i", 0.0147, 0.388, 0.214], ["C", "2i", 0.1137, 0.3216, 0.1152], ["C", "2i", 0.1396, 0.4472, 0.7685], ["C", "2i", 0.2527, 0.1726, 0.1129], ["C", "2i", 0.2777, 0.0968, 0.2092], ["C", "2i", 0.4227, 0.9345, 0.2228], ["H", "2i", 0.089, 0.372, 0.0529], ["H", "2i", 0.193, 0.076, 0.4424], ["H", "2i", 0.212, 0.16, 0.5683], ["H", "2i", 0.212, 0.902, 0.5115], ["H", "2i", 0.232, 0.584, 0.456], ["H", "2i", 0.277, 0.605, 0.573], ["H", "2i", 0.331, 0.129, 0.049], ["H", "2i", 0.364, 0.234, 0.85], ["O", "2i", 0.1795, 0.372, 0.8526], ["O", "2i", 0.213, 0.4033, 0.675], ["O", "2i", 0.3138, 0.6788, 0.5113], ["O", "2i", 0.4255, 0.874, 0.309], ["O", "2i", 0.4623, 0.1253, 0.8633], ["N", "2i", 0.0486, 0.3118, 0.3043], ["N", "2i", 0.1472, 0.0339, 0.5065], ["N", "2i", 0.1764, 0.1654, 0.3015]]}}, "notes_on_the_results": {"notes": ["DFT reaches this structure both by itself and after a learned potential has taken the relaxation's first steps. No distortion of lower symmetry was looked for, except any that an order of spins or orbitals brings, so the crystal may be unstable against one.", "Its volume ends 5% smaller than in the measured structure from which it began. The calculation leaves out thermal and zero-point expansion.", "The strongest bonds, judged by their lengths, form separate C₆H₃O₄N₂, N₂H₆ and H₂O groups, and the shortest contact between those is H–O at 1.48 Å. That joins two of one kind of part, and not parts of different kinds. Between atoms other than H it is O–O at 2.51 Å.", "No moments survive from a start with parallel spins.", "The band gap is indirect, from a point near k = (0, 0.06, 0.22) to the zone-boundary point k = (0.5, 0, −0.5). The least direct gap lies at the zone-boundary point k = (0, 0, 0.5). Here k is in the reciprocal axes of the conventional cell."]}, "run_times": {"relaxation_and_ground_state": ["The learned potential PET-MAD, first guess at the structure, which DFT may not use (44 atoms): 18 s on 4 vCPUs (Intel Xeon).", "r²SCAN+rVV10 single point, 2 runs (44 atoms, 30 k-points, spin-polarised): 9 to 20 s each on 16 vCPUs.", "r²SCAN+rVV10 relaxation, 4 runs (44 atoms): from 19 s (30 k-points, 12 steps) to 43 s (24 k-points, 8 steps) on 16 vCPUs, summing to 1.8 min.", "r²SCAN+rVV10 single point with band energies, 2 runs (44 atoms, 30 k-points): 16 s (bands at 107 k-points) and 18 s (bands at 59 k-points) on 16 vCPUs.", "Together these used 47 vCPU-minutes."]}}